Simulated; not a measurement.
{"formula": "MgV4O10", "space_group": "P-1", "property": "refractive index and optical absorption", "method": {"name": "r²SCAN+U by independent particles, moved to HSE06's gap, without excitons, local fields, phonons or spin–orbit coupling", "program": "dft", "known_error": "We have no test on magnets, and in our tests on 54 other crystals with direct gaps over 1.2 eV, it missed the refractive index measured below the gap by 3% on average."}, "notes": ["In a magnet one shift for all transitions is crude, and those within an ion's own shell, which colour many such crystals, are missing.", "The onsets share the error of HSE06's gap. In our tests on seven magnetic oxides of Ti or V, HSE06's gap was 0.9 to 2.2 eV wider than the measured one.", "The remaining notes are on the crystal's structure and ground state.", "r²SCAN+U can choose the wrong magnetic order, or give one to a crystal that really has none.", "A U can give moments to a compound with one d electron that really has none, as it does the metal SrVO₃, and VO₂, whose ions really pair."], "caution": "The crystal's structure or ground state is in some doubt; see the notes after the results.", "values": {"refractive_index_at_long_wavelengths": 2.0, "electronic_permittivity": 4.01, "refractive_index_at_589_nm": 2.08, "refractive_index_at_589_nm_by_polarisation": {"at 45° from b": 1.95, "another way at 45° from b": 2.05, "at 36° from c": 2.23}, "birefringence_at_long_wavelengths": 0.245, "birefringence_at_589_nm": 0.279, "abbe_number": 16, "onset_of_direct_absorption_at_1_per_μm_eV": 3.26, "onset_above_band_gap_eV": 0.18, "onset_of_direct_absorption_at_10_per_μm_eV": 3.49, "direct_absorption_at_589_nm_per_μm": 0, "efficiency_of_an_ideal_solar_cell_0.5_μm_thick_by_direct_absorption_percent": 2.3}, "structure": {"cell": {"a": 4.971, "b": 6.514, "c": 6.553, "alpha": 79.54, "beta": 91.04, "gamma": 89.53}, "sites": [["Mg", "1a", 0, 0, 0], ["V", "2i", 0.422, 0.6943, 0.8363], ["V", "2i", 0.4422, 0.1993, 0.7034], ["O", "2i", 0.1085, 0.743, 0.8721], ["O", "2i", 0.1184, 0.161, 0.7216], ["O", "2i", 0.3962, 0.0352, 0.1776], ["O", "2i", 0.471, 0.7198, 0.5456], ["O", "2i", 0.4904, 0.3952, 0.8625]], "relaxed_in": "r²SCAN+U (U = 1 eV on V)", "starting_structure": "a calculated one from the Materials Project"}, "ground_state": {"method": "r²SCAN+U", "program": "dft", "energy_above_hull_meV_per_atom": 74, "magnetic_order": "ferromagnetic", "kind_of_order_is_decided_in_this_method": false}, "notes_on_the_results": {"notes": ["Every transition is moved up by 1.41 eV, which makes the least direct gap 3.25 eV, as in HSE06. The band gap in HSE06 is 3.07 eV, and without phonons nothing is absorbed between the two.", "The transition across r²SCAN+U's least direct gap, at Γ, is weak: its Kane energy 2|p|²/m is 0.11 eV, as a mean over polarisations. The first transition at that point whose mean Kane energy is 1 eV or more lies 2.52 eV higher.", "Some polarisation reaches 1 per μm at 3.25 eV, and at 3.55 eV all of them do, a spread of 0.30 eV. The first polarisation lies at 31° from b and the last at 15° from a, 78° apart.", "Up to 10 eV, the mean ε₂, smoothed by 0.1 eV, has peaks of 1.3 at 3.6 eV, 4.8 at 5.8 eV and 5.2 at 8.7 eV.", "Sunlight (AM1.5G) offers 1.5 mA/cm² above the band gap of 3.07 eV, of which a film 500 nm thick on a mirror, with no reflection at its front, absorbs 0.9 by direct transitions. With only the radiative loss of a perfect absorber with that gap, a film's efficiency would be 2.3%.", "The remaining notes are on the crystal's structure and ground state.", "Another structure of this formula, one from the Materials Project in space group P-1 too but with its atoms arranged differently, lies 54 meV per atom below the crystal.", "The magnetic order is undecided, since the lowest states are too close to rank with confidence.", "The gap depends on the order: in r²SCAN+U and on the same k-points, another state, with opposed spins and no net moment, has a gap that is 0.17 eV wider."]}, "run_times": {"this_property": ["HSE06 single point with band energies (15 atoms, 48 k-points, bands at 8 k-points, spin-polarised): 48 s on 16 vCPUs (AMD EPYC).", "r²SCAN+U single point with independent-particle optics (15 atoms, 192 k-points, 128 bands, k·p interpolation between the k-points, spin-polarised): 81 s on 16 vCPUs (AMD EPYC).", "r²SCAN+U single point with independent-particle optics (15 atoms, 192 k-points, 1 k-point for the optics, 42 empty bands, spin-polarised): 45 s on 16 vCPUs (AMD EPYC).", "Together these used 46 vCPU-minutes."]}}